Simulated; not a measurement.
{"formula": "CaScAu4Zn2", "space_group": "R-3m", "property": "optical response and colour of a metal", "method": {"name": "r²SCAN", "program": "dft", "known_error": "In our tests on 21 metals, its reflectance near 633 nm missed the measured one by 4 percentage points in the median, but by 19 to 28 in copper, TiN and AuAl₂, and in an earlier test by 38 in VN."}, "notes": ["The spectrum is that of independent particles, without local fields or spin–orbit coupling. The free electrons' damping isn't calculated, but taken as 0.1 eV. The transitions between bands are smeared by 0.1 eV, and their lifetimes, which would smooth peaks and dips, are left out.", "A reflectance is a flat surface's at normal incidence, and the colour is that of its mirror reflection in daylight. They and ε are means over polarisations. The film is free-standing and has that mean ε, and the sunlight is AM1.5G. The sphere is far smaller than the wavelength, and a value for a range is a mean over photon energy.", "r²SCAN puts the filled d bands of Au too high, so any transitions from them begin too low, in a true metal by some tenths of an eV.", "The lowest plasmon is taken as the first energy at which ε₁ rises through zero with an ε₂ under 2, or under 5 if that zero is sharp. The strongest peak of energy loss can lie far higher. Over 8 eV ε₁ often grazes zero, so the plasmon can be many eV wide, and another zero could have counted. Its energy hasn't been tested against measurement."], "structure": {"cell": {"a": 4.542, "c": 25.531}, "sites": [["Ca", "3a", 0, 0, 0], ["Sc", "3b", 0, 0, 0.5], ["Au", "6c", 0, 0, 0.122], ["Au", "6c", 0, 0, 0.3928], ["Zn", "6c", 0, 0, 0.2418]], "relaxed_in": "r²SCAN", "starting_structure": "a calculated one from the Alexandria database"}, "values": {"unscreened_plasma_energy_of_free_electrons_eV": 5.58, "least_unscreened_plasma_energy_over_polarisations_eV": 3.82, "polarisation_of_plasmon_and_onset": "across c", "lowest_plasmon_eV": 11.63, "interband_onset_eV": null, "reflectance_percent": {"450 nm": 59, "550 nm": 63, "633 nm": 69, "650 nm": 71}, "permittivity_at_633_nm": {"ε1": -8.2, "ε2": 9.7}, "interband_ε2": {"0.5 eV": 119, "0.75 eV": 49, "1 eV": 28, "1.25 eV": 18, "1.5 eV": 12, "2 eV": 9.5, "3 eV": 6.0, "5 eV": 6.5}, "plasmonic_quality_−ε1/ε2_at_633_nm": 0.84, "colour_CIELAB": {"L*": 84, "a*": 1, "b*": 5, "C*": 5}, "sunlight_absorbed_by_an_opaque_piece_percent": 28, "daylight_through_a_10_nm_film_percent": 36, "width_of_hyperbolic_range_eV": 0.0, "absorption_of_a_small_sphere_in_water_um2_per_um3": {"400 to 700 nm": 29, "700 to 1350 nm": 3.6}, "mean_interband_ε2_from_800_to_2500_nm": 37}, "ground_state": {"method": "r²SCAN", "program": "dft", "energy_above_hull_meV_per_atom": 86, "magnetic_order": "none"}, "notes_on_the_results": {"notes": ["The free electrons' plasma energy is 5.58 eV (6.3 across c and 3.8 along c). The plasmon is given for light polarised across c, where the crystal conducts best. That polarisation's ε₁ first rises through zero at 3.57 eV, but with an ε₂ of 5.1 that is too damped to count as a plasmon. The lowest zero that is sharp, or has little loss, is the plasmon at 11.63 eV.", "Up to 8 eV, the mean ε₂ of the transitions between bands has a local peak of 7.0 at 5.2 eV. For light polarised across c, the ε₂ of the transitions between bands is already over 1 at 0.3 eV, the lowest energy that is looked at, so no onset is given. A clear window, in which it stays under 1 just above the plasmon, is looked for only where the plasmon lies under 5 eV.", "At 633 nm, by axis, ε is −13 + 6.4i across c and 0.56 + 16i along c. Depending on the polarisation, it reflects 79% across c and 50% along c, a contrast of 29 points.", "Between 0.5 and 5 eV, a small sphere of it in water absorbs with its most prominent peak at 3.08 eV, where its cross-section for each volume is 62 μm² per μm³ and ε is −2.8 + 4.3i for the polarisation that absorbs most. The sphere's plasmon needs ε₁ near −3.5 and a small ε₂.", "From 3.57 eV to 4.24 eV, ε₁ is negative for one polarisation and positive for another, and that is the widest of several such stretches. But to count as hyperbolic it has to be larger in size than ε₂ in both, and no such range is 0.05 eV wide. Within that stretch it comes nearest at 4.03 eV, where ε is 1.1 + 5.6i across c and −0.98 + 4.7i along c."]}, "run_times": {"this_property": ["r²SCAN single point with independent-particle optics (8 atoms, 400 k-points, 117 bands, k·p interpolation between the k-points): 88 s on 4 vCPUs (AMD EPYC)."]}}